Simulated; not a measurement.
{"formula": "Sr2HoReO6", "space_group": "Fm-3m", "property": "plasma frequency and Fermi velocity", "method": {"name": "r²SCAN", "program": "Our DFT code and BoltzTraP2 26.3.1", "known_error": "In our tests on 28 metals, its plasma frequencies missed the measured ones by 13% in the median and were mostly too high, most of all in the magnets Fe and FeSn, at 1.7 and 2.6 times the measured."}, "notes": ["BoltzTraP2 interpolated the bands from 126 irreducible k-points. The sums over the Fermi surface are at 300 K, without spin–orbit coupling. The plasma frequency is Drude's, unscreened. All electrons are taken to have one mean free path λ, which isn't calculated. Correlations that make electrons heavier are left out.", "These are the figures of the magnetic order that is given, and can change much with that order.", "The remaining notes are on the crystal's structure and ground state.", "Ho is calculated as trivalent, with its 4f electrons held in the core, so their moment and levels are left out. Its PAW file is pslibrary's, regenerated with an added f projector that was set by agreement with VASP.", "Without a U, r²SCAN can turn an insulating oxide or halide with moments into a metal.", "The ground state's values with spin–orbit coupling are our DFT code's without it, plus the changes that VASP finds in r²SCAN, since our DFT code can't add it with our PAW files that hold 4f electrons in the core.", "The magnetic orders were compared without spin–orbit coupling, which is strong on Re, and can change which is lowest.", "r²SCAN can give a metal moments that are too large, or that the real one lacks, and can choose the wrong order."], "values": {"plasma_frequency_eV": 2.03, "rms_fermi_velocity_1e5_m_per_s": 2.62, "resistivity_times_mean_free_path_1e-16_ohm_m2": 32.5, "spin_polarisation_of_current_percent": 100}, "structure": {"cell": {"a": 8.247}, "sites": [["Sr", "8c", 0.25, 0.25, 0.25], ["Ho", "4a", 0, 0, 0], ["Re", "4b", 0.5, 0.5, 0.5], ["O", "24e", 0.2639, 0, 0]], "relaxed_in": "r²SCAN", "starting_structure": "a calculated one from the Materials Project"}, "ground_state": {"method": "r²SCAN", "program": "our DFT code", "energy_above_hull_meV_per_atom": 52, "magnetic_order_without_4f_moments": "ferromagnetic"}, "notes_on_the_results": {"notes": ["The mean plasma frequency is 2.03 eV for the majority spin and 0.00 eV for the minority spin, which add in squares. In these sums the two spins have 0.32 and 0.00 states per eV and atom. With one relaxation time, the current's spin polarisation is 100%, in favour of the majority spin.", "The remaining notes are on the crystal's structure and ground state.", "Spin–orbit coupling takes the ground state's density of states at the Fermi level from 0.34 to 0.26 per eV per atom."]}, "run_times": {"this_property": ["Our DFT code, r²SCAN single point with band energies, 3 runs (10 atoms, 600 k-points, spin-polarised): from 11 s (bands at 59 k-points) to 29 s (bands at 320 k-points) on 16 vCPUs (AMD EPYC), summing to 55 s.", "BoltzTraP2, band interpolation and Boltzmann transport, 2 runs (10 atoms, 3 bands): 3 s (59 irreducible k-points) and 3 s (126 irreducible k-points) on 4 vCPUs (AMD EPYC).", "Together these used 15 vCPU-minutes."]}}